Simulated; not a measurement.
{"property": "core-level binding energies and their shifts (XPS)", "surface": "amorphous Si₃N₄ with 4.3 NH₂ and 4.3 NH per nm²", "species": "What this step leaves on the surface.", "step": "First ligand exchange, on amorphous Si₃N₄ with 4.3 NH₂ and 4.3 NH per nm²: Hf(NMe₂)₄ binds at N–H and loses NMe₂ as HNMe₂", "equation": "N–H* + Hf(NMe₂)₄ → N–Hf(NMe₂)₃* + HNMe₂", "notation": "A star marks what is bound to the surface. NMe₂ is dimethylamido.", "molecules": ["Hf(NMe₂)₄, tetrakis(dimethylamido)hafnium (TDMAH)", "HNMe₂, dimethylamine"], "structure_from": "r²SCAN+rVV10 in our DFT code relaxed it, after a search with a learned potential. In that functional the step's energy is -1.24 eV, where a negative one is downhill. That doesn't show that the step occurs, and the product may have lower forms.", "series": ["Core levels after a step on several surfaces: Hf(NMe₂)₄ binds at X–H and loses NMe₂ as HNMe₂, changing the surface", "Core levels after a step on amorphous Si₃N₄ with 4.3 NH₂ and 4.3 NH per nm²: M(NMe₂)₄ binds at N–H and loses NMe₂ as HNMe₂, changing the central atom M", "Core levels after a step on amorphous Si₃N₄ with 4.3 NH₂ and 4.3 NH per nm²: HfL₄ binds at N–H and loses L as HL, changing the ligand L"], "slab": "The slab was cut from a glass that learned NEP potentials quenched from the melt, and that r²SCAN+rVV10 relaxed to zero stress. Its lower part is held, and the cut bonds there are capped with H. The learned PET-MAD-S 1.6 annealed both the glass and the slab's top, and r²SCAN+rVV10 then chose among several forms. Here its cell has 31 Si, 49 N, 45 H, Hf and 6 C in all, on 1.16 nm², which makes 0.86 of the added species per nm². This is one patch of 1.2 nm² of one glass, whose sites differ from each other and from other patches'. Its top has tetrahedra that share an edge, which may be unusually reactive. The clean face is metastable, as a rearranged form of a slab of 105 atoms lies about 2.9 eV lower in r²SCAN+rVV10.", "definition": "A binding energy is the energy that takes one electron out of that atom's core shell, with the other electrons relaxed and the nuclei held, as in the main line of an X-ray photoelectron spectrum (XPS). It counts from the clean face's vacuum level, with the substrate's own lines held where they are on the clean face, as spectra are aligned in practice. A measured spectrum counts from the sample's Fermi level, and so lies several eV lower, so it's the distances between the lines here, the substrate's included, that compare with one. A shift is this line less the other, so that a positive one is a higher binding energy. Its initial-state part is the change in the depth of the shell's Kohn–Sham level without a hole, and its final-state part is the rest, which is negative where the hole is better screened. Satellites, multiplets and vibrations are left out.", "method": "Plane-wave PAW DFT in VASP 6.6.1, in r²SCAN, HSE06 and PBEsol, all on that one structure, with a cutoff of 450 eV, real-space projectors, Gaussian smearing of 0.05 eV, the Γ point, and the Coulomb kernel cut off across the vacuum. The PAW files are Si_GW, N_GW, H, Hf_sv_GW and C. Each energy is the difference of two self-consistent total energies, with and without the hole (ΔSCF). The hole is spherical and has no spin, and the rest of the core is frozen. The runs have no spin. The electron leaves the slab. Our own classical correction turns the thin slab, with a hole in every cell, into a thick solid with one hole. It treats the hole as a charge in a layered dielectric (after Komsa and Pasquarello, Phys. Rev. Lett. 110, 095505, 2013), whose permittivity is the slab's own answer to a field in r²SCAN. With a hole the bands' fillings are held, with few or no empty bands, so VASP's warnings of too few bands and of their order are expected. The energy is minimised until a step gains under 3 meV, or for at most 16 steps (twice, if those still gain over 30), in PBEsol from the ground state's orbitals, and then in each other functional from the last one's. That aims at the state which grows out of the ground state, though where the hole pulls an empty level down, electrons can drift into it. Charges are Bader's, from critic2, and count the hole's own. They're only a rough guide to a shift, since a hole makes its atom's basin swell, and the border between two atoms of one element moves easily. So a species' gain of Bader electrons overstates what the hole draws from the slab, most of all where its atom is bonded to the surface. A bond here is a distance within about 0.4 Å of the sum of two covalent radii.", "scale": "The calculation gives only differences, so each functional is made to match one measured line of each element, which no shift depends on: Hf 4f7/2 at 14.2 eV from the Fermi level in hafnium (as given by the X-Ray Data Booklet), with HSE06 made to match r²SCAN on HfCl4 gas instead; N 1s at 405.52 eV in NH3 gas (as given by Jana and Herbert, 2023); C 1s at 290.84 eV in CH4 gas (as given by Wang and Chong, 2025); Si 2p3/2 at 107.1 eV in SiH4 gas (our estimate from the 107.3 eV that Ozaki et al., 2016 give for Si 2p, which we take for the doublet's centre). ", "known_errors": "Our lab check was on OH, water and small molecules on oxides, half of them on TiO₂. r²SCAN missed 14 measured shifts between two lines of one element in one sample by 0.30 eV on average, or 11% of their mean size (HSE06 by 0.31 eV and PBEsol by 0.29 eV), and by 1.1 at most, and had the right sign in 14 of the 14 of 0.2 eV or more. It missed 4 distances between lines of unlike elements by 0.34 eV on average, or 0.16% (HSE06 by 0.26 eV and PBEsol by 0.53 eV), and by 0.5 at most. That met our own marks. It had no case like this one, with such a species on this sort of substrate, so these values' errors may be larger. A transition metal's own line in a compound is less sure: r²SCAN missed 6 measured shifts of Ti, Cr, Fe and Co between gases by 0.45 eV on average, or 18% (HSE06 by 0.30 eV). The scale of Hf is set in a metallic crystal, and carries over to other materials less well. On such scales r²SCAN's binding energies of gases were off from measurements by -0.1 to +0.1 eV for Sn, -1.2 to -0.3 eV for Ti, -1.1 to -0.3 eV for Cr, +0.3 to +0.4 eV for Fe and +0.2 to +0.9 eV for Co (at most 0.3%), and no other element was tested. A distance between such a line and another element's has that error too, and shifts between like compounds should be surer. On the molecules by which we chose the PAW files, r²SCAN's shifts differed on average from those of all-electron PySCF, whose whole core relaxes, by 0.04 eV for Hf (2%; 3 molecules; 0.25 eV in the final-state part alone), 0.04 eV for N (1%; 8 molecules; 0.02 eV in the final-state part alone), 0.05 eV for C (1%; 10 molecules; 0.03 eV in the final-state part alone) and 0.18 eV for Si (7%; 6 molecules; 0.11 eV in the final-state part alone). In tests on a few insulators and semiconductors, a line moved by 0.03 eV on average and 0.16 at most with the holes twice as far apart, at the same coverage (21 holes, in PBEsol); by 0.03 eV on average and 0.10 at most with a thicker slab (9 holes, in PBEsol); by 0.01 eV on average and 0.08 at most with a finer k-mesh (15 holes, in PBEsol); by 0.03 eV on average and 0.13 at most with a cutoff of 600 eV and exact projectors (9 holes, in r²SCAN). Between our thin slabs of one compound, the distance of the substrate's own lines from each other varies by up to about 0.4 eV (0.7 in SrTiO₃). No shift of a surface species from a free molecule was checked against measurements, and such a one also has the error of the face's vacuum level. The lines are for this coverage, and include the field of the species in the other cells. In three PBEsol tests outside metals, a quarter of the coverage moved a line by 0.14 to 0.37 eV, or 14 to 27% of the species' change to the vacuum level. A line also depends on its structure: bonds 0.02 Å shorter moved one molecule's Hf 4f by 0.22 eV.", "substrate": {"about": "Its own lines are of a hole on one atom near the clean slab's middle, which is only 5 Å under its outermost atoms, moved by their initial-state shifts to the mean of that element's atoms there.", "binding_energy_eV": {"Si 2p3/2": {"r²SCAN": 105.23, "HSE06": 105.27, "PBEsol": 105.11}, "N 1s": {"r²SCAN": 401.02, "HSE06": 401.07, "PBEsol": 401.17}}, "standard_deviation_of_those_atoms'_levels_in_r²SCAN_eV": {"Si": 0.29, "N": 0.36}, "electronic_permittivity_in_the_slab's_middle_in_r²SCAN": 4.1, "change_of_the_vacuum_level_from_the_clean_face's_in_r²SCAN_eV": -0.02}, "lines": [{"line": "Hf 4f7/2", "atom": "Hf1", "which_is": "Hf in C6H18HfN3, bonded to 3 N, and to 2 N of the surface", "atoms_like_it_with_itself": 1, "bond_lengths_ang": {"N": [2.02, 2.07, 2.22], "surface N": [2.09, 2.33]}, "height_over_the_clean_face's_outermost_heavy_atom_ang": 0.1, "binding_energy_eV": {"r²SCAN": 19.77, "HSE06": 19.76, "PBEsol": 19.43}, "shifts": [{"from": "free Hf(NMe2)4's Hf bonded to 4 N", "eV": {"r²SCAN": -0.43, "HSE06": -0.43, "PBEsol": -0.49}, "initial-state_part_in_r²SCAN_eV": 0.54, "final-state_part_in_r²SCAN_eV": -0.97}], "in_r²SCAN": {"bader_charge_without_and_with_the_hole_e": [2.39, 2.39], "species'_gain_of_bader_electrons_with_the_hole": 0.36, "correction_for_the_hole's_images_already_included_eV": 2.68}}, {"line": "N 1s", "atom": "N2", "which_is": "N in C6H18HfN3, bonded to 2 C and Hf, and to Si of the surface", "atoms_like_it_with_itself": 1, "bond_lengths_ang": {"C": [1.48, 1.48], "Hf": [2.22], "surface Si": [2.0]}, "height_over_the_clean_face's_outermost_heavy_atom_ang": 0.0, "binding_energy_eV": {"r²SCAN": 402.59, "HSE06": 402.67, "PBEsol": 402.72}, "shifts": [{"from": "the substrate's own line", "eV": {"r²SCAN": 1.57, "HSE06": 1.6, "PBEsol": 1.56}, "initial-state_part_in_r²SCAN_eV": 1.46, "final-state_part_in_r²SCAN_eV": 0.11}, {"from": "free Hf(NMe2)4's N bonded to 2 C and Hf", "eV": {"r²SCAN": -0.37, "HSE06": -0.33, "PBEsol": -0.41}, "initial-state_part_in_r²SCAN_eV": 0.64, "final-state_part_in_r²SCAN_eV": -1.01}], "in_r²SCAN": {"bader_charge_without_and_with_the_hole_e": [-1.37, -1.26], "species'_gain_of_bader_electrons_with_the_hole": 0.21, "correction_for_the_hole's_images_already_included_eV": 2.62}}, {"line": "C 1s", "atom": "C3", "which_is": "C in C6H18HfN3, bonded to 3 H and N", "atoms_like_it_with_itself": 6, "bond_lengths_ang": {"H": [1.09, 1.1, 1.1], "N": [1.45]}, "height_over_the_clean_face's_outermost_heavy_atom_ang": 3.2, "binding_energy_eV": {"r²SCAN": 289.91, "HSE06": 289.93, "PBEsol": 289.9}, "shifts": [{"from": "free Hf(NMe2)4's C bonded to 3 H and N (the mean of 8 such atoms, at 290.92 eV in r²SCAN, which lie from 290.85 to 290.98)", "eV": {"r²SCAN": -1.0, "HSE06": -1.01, "PBEsol": -0.99}, "initial-state_part_in_r²SCAN_eV": -0.16, "final-state_part_in_r²SCAN_eV": -0.84}], "in_r²SCAN": {"bader_charge_without_and_with_the_hole_e": [0.4, -0.76], "species'_gain_of_bader_electrons_with_the_hole": 0.15, "range_of_the_like_atoms'_initial-state_shifts_from_this_one_eV": [-0.09, 0.26], "correction_for_the_hole's_images_already_included_eV": 3.03}}, {"line": "N 1s", "atom": "N4", "which_is": "N in C6H18HfN3, bonded to 2 C and Hf", "atoms_like_it_with_itself": 1, "bond_lengths_ang": {"C": [1.45, 1.45], "Hf": [2.07]}, "height_over_the_clean_face's_outermost_heavy_atom_ang": 1.8, "binding_energy_eV": {"r²SCAN": 401.87, "HSE06": 401.89, "PBEsol": 402.06}, "shifts": [{"from": "the substrate's own line", "eV": {"r²SCAN": 0.85, "HSE06": 0.82, "PBEsol": 0.89}, "initial-state_part_in_r²SCAN_eV": 0.59, "final-state_part_in_r²SCAN_eV": 0.26}, {"from": "free Hf(NMe2)4's N bonded to 2 C and Hf", "eV": {"r²SCAN": -1.09, "HSE06": -1.11, "PBEsol": -1.07}, "initial-state_part_in_r²SCAN_eV": -0.23, "final-state_part_in_r²SCAN_eV": -0.86}], "in_r²SCAN": {"bader_charge_without_and_with_the_hole_e": [-1.28, -1.19], "species'_gain_of_bader_electrons_with_the_hole": 0.17, "correction_for_the_hole's_images_already_included_eV": 2.86}}, {"line": "N 1s", "atom": "N5", "which_is": "N in C6H18HfN3, bonded to 2 C and Hf", "atoms_like_it_with_itself": 1, "bond_lengths_ang": {"C": [1.45, 1.45], "Hf": [2.02]}, "height_over_the_clean_face's_outermost_heavy_atom_ang": 0.9, "binding_energy_eV": {"r²SCAN": 402.21, "HSE06": 402.24, "PBEsol": 402.37}, "shifts": [{"from": "the substrate's own line", "eV": {"r²SCAN": 1.19, "HSE06": 1.17, "PBEsol": 1.2}, "initial-state_part_in_r²SCAN_eV": 1.01, "final-state_part_in_r²SCAN_eV": 0.18}, {"from": "free Hf(NMe2)4's N bonded to 2 C and Hf", "eV": {"r²SCAN": -0.75, "HSE06": -0.76, "PBEsol": -0.76}, "initial-state_part_in_r²SCAN_eV": 0.19, "final-state_part_in_r²SCAN_eV": -0.94}], "in_r²SCAN": {"bader_charge_without_and_with_the_hole_e": [-1.28, -1.19], "species'_gain_of_bader_electrons_with_the_hole": 0.17, "correction_for_the_hole's_images_already_included_eV": 2.74}}, {"line": "N 1s", "atom": "N6", "which_is": "surface N bonded to H and 2 Si, and to Hf of the species", "atoms_like_it_with_itself": 1, "bond_lengths_ang": {"H": [1.03], "Si": [1.77, 1.83], "species Hf": [2.33]}, "hydrogen_bonds": ["donated to N, 2.23 Å from the H"], "height_over_the_clean_face's_outermost_heavy_atom_ang": -2.1, "binding_energy_eV": {"r²SCAN": 402.16, "HSE06": 402.27, "PBEsol": 402.19}, "shifts": [{"from": "the substrate's own line", "eV": {"r²SCAN": 1.14, "HSE06": 1.19, "PBEsol": 1.02}, "initial-state_part_in_r²SCAN_eV": 1.18, "final-state_part_in_r²SCAN_eV": -0.04}], "in_r²SCAN": {"bader_charge_without_and_with_the_hole_e": [-1.94, -1.58], "correction_for_the_hole's_images_already_included_eV": 2.42}}, {"line": "Si 2p3/2", "atom": "Si7", "which_is": "surface Si bonded to 4 N, and to N of the species", "atoms_like_it_with_itself": 1, "bond_lengths_ang": {"N": [1.76, 1.79, 1.83, 1.93], "species N": [2.0]}, "height_over_the_clean_face's_outermost_heavy_atom_ang": -1.6, "binding_energy_eV": {"r²SCAN": 105.28, "HSE06": 105.34, "PBEsol": 105.15}, "shifts": [{"from": "the substrate's own line", "eV": {"r²SCAN": 0.04, "HSE06": 0.07, "PBEsol": 0.04}, "initial-state_part_in_r²SCAN_eV": 0.18, "final-state_part_in_r²SCAN_eV": -0.14}], "in_r²SCAN": {"bader_charge_without_and_with_the_hole_e": [3.04, 2.79], "correction_for_the_hole's_images_already_included_eV": 2.44}}, {"line": "N 1s", "atom": "N8", "which_is": "surface N bonded to H and Si, and to Hf of the species", "atoms_like_it_with_itself": 1, "bond_lengths_ang": {"H": [1.02], "Si": [1.71], "species Hf": [2.09]}, "height_over_the_clean_face's_outermost_heavy_atom_ang": -0.8, "binding_energy_eV": {"r²SCAN": 401.1, "HSE06": 401.15, "PBEsol": 401.21}, "shifts": [{"from": "the substrate's own line", "eV": {"r²SCAN": 0.09, "HSE06": 0.07, "PBEsol": 0.04}, "initial-state_part_in_r²SCAN_eV": 0.05, "final-state_part_in_r²SCAN_eV": 0.04}], "in_r²SCAN": {"bader_charge_without_and_with_the_hole_e": [-1.77, -1.47], "correction_for_the_hole's_images_already_included_eV": 2.54}}], "agreement_of_the_functionals": {"shifts_whose_sign_they_agree_on": 9, "shifts_whose_sign_they_disagree_on": 0, "other_shifts_within_0.1_eV_of_zero_in_one_or_more": 2, "their_mean_span": "0.05 eV, or 7% of the shifts' mean size"}, "clean_face's_top_atoms'_binding_energies_in_r²SCAN_eV": ["N bonded to 2 H and Si, 1.0 Å deep: 402.50", "Si bonded to 4 N, 2.6 Å deep: 105.38", "N bonded to H and 2 Si, 2.2 Å deep: 401.38", "N bonded to 3 Si, 3.2 Å deep: 400.43", "N bonded to 3 Si, 3.0 Å deep: 401.13"], "structure": {"about": "In Å, with z along the outward normal. The atoms with lines are numbered, and the rest of the species and the slab's nearest atoms follow.", "cell_ang": [[10.728, 0.0, 0.0], [0.593, 10.854, 0.0], [0.0, 0.0, 23.0]], "atoms": ["Hf1 0.00 0.00 0.00", "N2 -2.21 -0.17 -0.15", "C3 0.29 -0.62 3.05", "N4 0.23 -1.15 1.71", "N5 0.67 1.74 0.78", "N6 -0.25 0.54 -2.25", "Si7 -3.25 0.44 -1.75", "N8 1.50 -1.13 -0.93", "C -2.25 -1.64 -0.03", "C -2.75 0.45 1.07", "H -2.19 -1.95 1.01", "H -3.14 -2.08 -0.49", "H -1.42 -2.12 -0.58", "H -3.68 -0.03 1.38", "H -2.96 1.50 0.88", "H -2.05 0.36 1.91", "C -0.20 2.80 1.25", "C 2.03 1.91 1.26", "H -1.14 2.80 0.69", "H 0.27 3.78 1.10", "H -0.42 2.71 2.33", "H 2.67 1.10 0.90", "H 2.45 2.86 0.91", "H 2.08 1.91 2.36", "C 0.36 -2.59 1.74", "H 0.22 0.47 3.05", "H -0.53 -1.01 3.68", "H 1.23 -0.90 3.56", "H 0.33 -3.01 0.73", "H 1.32 -2.90 2.20", "H -0.44 -3.07 2.33", "H 2.00 -1.62 -0.20", "H 0.70 0.90 -2.35", "Si 2.40 -1.24 -2.38", "N -4.77 -0.04 -1.00", "Si -1.23 1.95 -2.69", "N -2.57 2.09 -1.59", "Si -0.70 -0.84 -3.36", "N -2.38 -0.77 -2.82", "N -4.44 0.90 -3.20", "H 0.42 4.90 -0.67", "H -4.81 -0.73 -0.27", "H -4.89 -3.24 -0.80", "N -4.17 -3.93 -0.97", "H 2.62 2.03 -1.20", "H -4.03 -7.09 0.58", "Si -5.55 -0.20 -2.54", "H 3.59 4.64 -0.56", "N 1.33 4.83 -1.10", "N 3.25 -2.71 -2.43", "N -0.51 -0.10 -4.96", "N 1.41 -1.11 -3.79", "N -0.19 3.32 -2.74", "H -4.23 -4.67 -0.28", "N -4.75 -6.95 -0.12"]}, "run_times": ["the ground state of a slab in VASP, in PBEsol and then r²SCAN and then HSE06, with its answer to a field (132 atoms): 1,042 s on 16 vCPUs (AMD EPYC).", "a core hole of a slab in VASP, in PBEsol and then r²SCAN and then HSE06, 8 runs (132 atoms): 411 to 718 s each on 16 vCPUs (AMD EPYC, Intel Xeon)."]}